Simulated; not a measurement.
{"formula": "Y4RuIr", "space_group": "C2/c", "property": "Bader charges", "method": {"name": "r²SCAN, with Bader's analysis of the density", "program": "our DFT code", "known_error": "In our tests on over 100 crystals, our DFT code's and VASP's mean charges of an element differed by 0.01 e in the median, and by about 0.3 e at most, in perchlorates, where our DFT code's match a calculation with all the electrons."}, "notes": ["Sites are numbered by element in the order of the structure's list, and are given only where an element's atoms differ by 0.05 e or more.", "A Bader charge is not an oxidation state: in a salt it's usually smaller, and in an alloy it also counts how the atoms share the space.", "Our own script averages the atoms' charges, and gives any maximum of the density on a bond between two like atoms of a non-metal or metalloid to those atoms.", "Electrons between the atoms, as in an electride, count as an atom's unless the density has a maximum there.", "The values leave out spin–orbit coupling."], "structure": {"cell": {"a": 8.97, "b": 12.962, "c": 6.344, "beta": 125.11}, "sites": [["Y", "8f", 0.1323, 0.1765, 0.0998], ["Y", "8f", 0.196, 0.4374, 0.2641], ["Ru", "4e", 0, 0.0008, 0.25], ["Ir", "4e", 0, 0.6351, 0.25]], "relaxed_in": "r²SCAN", "starting_structure": "a calculated one from the Alexandria database"}, "values": {"mean_charges_e": {"Y": 1.34, "Ru": -2.33, "Ir": -3.03}, "charges_of_unlike_sites_e": {"Y1": 1.37, "Y2": 1.31}, "mean_basin_volumes_Å3": {"Y": 19.6, "Ru": 31.4, "Ir": 40.9}}, "ground_state": {"method": "r²SCAN", "program": "our DFT code", "energy_above_hull_meV_per_atom": 10, "magnetic_order": "none"}, "run_times": {"this_property": ["Our DFT code, r²SCAN single point with Bader charges (12 atoms, 320 k-points): 20 s on 16 vCPUs (AMD EPYC)."]}}